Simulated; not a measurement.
{"formula": "Th3P2N2", "space_group": "R-3m", "property": "band gap", "method": {"name": "HSE06, without phonons or spin–orbit coupling, but for the values that name the coupling", "program": "dft", "known_error": "In our tests on 150 semiconductors to which it gave 1 to 4 eV, HSE06 missed the measured gap by 0.3 eV on average, and was up to about 1 eV too narrow in ionic ones."}, "notes": ["The change that spin–orbit coupling makes to the gap is from HSE06 made self-consistent with it.", "Coordinates of k are in the reciprocal axes of the conventional cell."], "structure": {"cell": {"a": 4.091, "c": 31.369}, "sites": [["Th", "3a", 0, 0, 0], ["Th", "6c", 0, 0, 0.2129], ["P", "6c", 0, 0, 0.3861], ["N", "6c", 0, 0, 0.1378]], "relaxed_in": "r²SCAN", "starting_structure": "a calculated one, made by putting other elements into a structure from the Materials Project or the Crystallography Open Database and relaxing it with the learned potential PET-OMat"}, "values": {"band_gap_eV": 1.43, "gap_type": "indirect", "valence_top_at": "Γ", "conduction_bottom_at": "zone-boundary point k = (0, 0.5, 1)", "least_direct_gap_eV": 1.81, "least_direct_gap_at": "zone-boundary point k = (0, 0.5, 1)", "band_gap_with_spin_orbit_eV": 1.41, "least_direct_gap_with_spin_orbit_eV": 1.66}, "ground_state": {"method": "r²SCAN", "program": "dft", "energy_above_hull_meV_per_atom": 0, "band_gap_eV": 1.17, "band_gap_with_spin_orbit_eV": 1.12, "magnetic_order": "none"}, "run_times": {"this_property": ["HSE06 single point with band energies, 2 runs (7 atoms): 9 s (32 k-points, bands at 1 k-point) and 21 s (98 k-points, bands at 3 k-points) on 16 vCPUs (Intel Xeon).", "HSE06+SOC single point with band energies (7 atoms, 32 k-points, bands at 1 k-point): 72 s on 16 vCPUs (Intel Xeon).", "Together these used 27 vCPU-minutes."]}}